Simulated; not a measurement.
{"formula": "RhCuGe", "space_group": "P4/nmm", "property": "orbital make-up of the electronic states", "method": {"name": "r²SCAN, with Löwdin's projections of the states", "program": "our DFT code", "known_error": "In our tests on 61 crystals, our DFT code and VASP agreed within 0.05 eV on a centre and 1 point on a share nine times in ten, but another choice of orbitals often changes a share by 10 to 60% of itself, and typically moves a centre by 0.1 eV, or by 0.3 for an early metal's d and 0.7 for a metal's p."}, "notes": ["Our DFT code projects the states on free atoms' orbitals, made orthogonal by Löwdin's method, and our own script averages over energy, so counts and shares are approximate.", "A shell's centre is the mean energy of the middle 80% of its filled states, over all its element's atoms, and its marks are the means around their 10% and 90% points. Its count includes its share of the bonds, so a formally empty shell has one too.", "Energies are from the Fermi level, and states are counted down to −12 eV, or −17 for Ge 4s and Ge 4p. A shell may have gaps between its marks, so its centre is a mean and needn't be a level. Weight in a distant band can pull a mark far out, and the centre too.", "Densities of states are of both spins, and are converged to about 5%, except beside narrow peaks and in dips. Those at the Fermi level are averaged over about 0.1 eV, so beside a steep edge they take in its tail.", "The rest of the states lies in shells that aren't named, such as most elements' outer s, or in no orbital, as between the atoms. Most metals' empty p shells aren't projected on, so their neighbours' counts and shares take in part of that weight."], "values": {"filled_shells": {"Rh 4d": {"electrons_per_atom": 8.5, "centre_eV": -2.9, "lower_mark_eV": -5.4, "upper_mark_eV": -1.3}, "Cu 3d": {"electrons_per_atom": 9.7, "centre_eV": -3.89, "lower_mark_eV": -5.3, "upper_mark_eV": -2.5}, "Ge 4s": {"electrons_per_atom": 1.4, "centre_eV": -10.06, "lower_mark_eV": -11.5, "upper_mark_eV": -4.2}, "Ge 4p": {"electrons_per_atom": 2.9, "centre_eV": -4.76, "lower_mark_eV": -7.0, "upper_mark_eV": -1.5}}, "states_at_the_fermi_level_per_eV_per_atom": 0.14, "mean_states_per_eV_per_atom_in_ranges_from_the_fermi_level": {"−1.5 to 0 eV": 0.51, "−0.3 to 0 eV": 0.12, "0 to 0.3 eV": 0.18, "0 to 1.5 eV": 0.36}, "shares_at_the_fermi_level_percent": {"Rh 4d": 39, "Ge 4p": 36, "Cu 3d": 10, "Ge 4s": 8, "the rest": 7}, "states_at_the_fermi_level_per_eV_per_atom_of_its_element": {"Rh 4d": 0.16, "Cu 3d": 0.041, "Ge 4s": 0.033, "Ge 4p": 0.15}}, "structure": {"origin_choice": 2, "cell": {"a": 3.569, "c": 6.331}, "sites": [["Rh", "2c", 0.25, 0.25, 0.3461], ["Cu", "2a", 0.75, 0.25, 0], ["Ge", "2c", 0.25, 0.25, 0.7251]], "relaxed_in": "r²SCAN", "starting_structure": "a calculated one from the Alexandria database"}, "ground_state": {"method": "r²SCAN", "program": "our DFT code", "energy_above_hull_meV_per_atom": 55, "magnetic_order": "none"}, "notes_on_the_results": {"notes": ["Within 1.5 eV of the Fermi level the density of states, per eV and atom and averaged over about 0.1 eV, is highest (1.78) at the lower end of that range. Within 1.5 eV of the Fermi level it is lowest (0.10) at −0.35 eV."]}, "run_times": {"this_property": ["Our DFT code, r²SCAN single point with density of states (6 atoms, 600 k-points, 3,564-point k-mesh for the density of states): 32 s on 4 vCPUs (AMD EPYC)."]}}